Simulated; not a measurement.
{"formula": "MgNpS3", "space_group": "P2_1/m", "property": "magnetic ground state among collinear orders", "method": {"name": "r²SCAN", "program": "dft", "known_error": "On compounds of Ce, Yb and the actinides in our tests, it told rightly whether a magnet has a net moment or is an antiferromagnet in 29 of 41, and gave moments to 30 of 43 that have no magnetic order."}, "notes": ["The moments are spins alone, and a site's is that within a sphere whose radius is about 0.4 of its atom's shortest bond.", "The values with spin–orbit coupling rest on a further run, with no atom moved and the spins started along c. All the others leave it out. A small change in an actinide's spin doesn't show that the coupling matters little.", "A partly filled 5f shell has several states in r²SCAN, and a calculation can end in one that is up to 0.1 eV per atom above the lowest, with another gap and another ranking of the magnetic orders.", "The moments on neptunium are the spins alone, without the orbital moment, which opposes the spin and is usually as large or larger. The real moments on neptunium, and their order, may be quite different, or they may vanish.", "The fillings of the 5f orbitals in these states weren't compared, so some of the difference between them may not be a coupling of the spins.", "r²SCAN puts the filled 5f levels of neptunium too high and the empty ones too low, so the real gap may be much wider than r²SCAN's."], "caution": "Some of these results are doubtful; see the notes after them.", "structure": {"cell": {"a": 7.287, "b": 3.813, "c": 7.585, "beta": 95.39}, "sites": [["Mg", "2e", 0.1334, 0.25, 0.1637], ["Np", "2e", 0.6213, 0.25, 0.2711], ["S", "2e", 0.1033, 0.25, 0.8264], ["S", "2e", 0.3085, 0.25, 0.4703], ["S", "2e", 0.618, 0.25, 0.8812]], "relaxed_in": "r²SCAN", "starting_structure": "a calculated one from the Alexandria database"}, "values": {"magnetic_order": "antiferromagnetic", "kind_of_order_is_decided_in_this_method": true, "net_moment_μB_per_formula_unit": 0.0, "site_moments_μB": {"Np": [2.95, -2.95]}, "with_spin_orbit": {"sizes_of_spin_moments_μB": {"Np": 2.78}}, "without_it_on_the_same_k_points": {"sizes_of_spin_moments_μB": {"Np": 2.95}}, "list_of_orders": [{"order": "the ground state's order (spins opposed in all of the Np–Np pairs at 3.79 Å, half at 4.48 Å, half at 4.79 Å, half at 6.46 Å and all at 7.27 Å)", "energy_meV_per_magnetic_atom": -68}, {"order": "spins opposed in all of the Np–Np pairs at 3.79 Å, half at 4.48 Å, half at 4.79 Å, half at 6.46 Å and none at 7.27 Å", "energy_meV_per_magnetic_atom": -68}, {"order": "parallel spins", "energy_meV_per_magnetic_atom": 0}, {"order": "spins opposed in none of the Np–Np pairs at 3.79 Å, none at 4.48 Å, all at 4.79 Å, none at 6.46 Å and none at 7.27 Å", "energy_meV_per_magnetic_atom": 0.5}]}, "ground_state": {"method": "r²SCAN", "program": "dft", "energy_above_hull_meV_per_atom": 63}, "notes_on_the_results": {"notes": ["By their coarse meshes of k-points, the list's energies can be several meV off.", "Spins are opposed in all of the Np–Np pairs at 3.81 Å and in half at 4.47 Å. The spins form alternating (112) layers, 2.5 Å apart.", "This is the lowest state found from 11 collinear starts. The list's distances and energies, per Np, are from rougher runs with fewer k-points, on the structure relaxed from parallel spins. With the two compared states relaxed and with the full k-points, this state lies 77 meV per Np below parallel spins. The list leaves out further states, from +1.1 up. In the list, the state at 0 is a metal."]}}